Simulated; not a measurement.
{"property": "capture of carriers at a defect's level", "host": "3C-SiC", "formula": "SiC", "space_group": "F-43m", "defect": "Cu on a site of Si", "symbol": "Cu_Si", "level": "(-1/-2)", "series": ["Capture at the levels of Cu_Si in 3C-SiC", "Capture at the (-1/-2) level of Cu_Si in 3C-SiC, alone and with a neighbouring defect", "Capture at the (-1/-2) level of defects on a site of Si in 3C-SiC", "Capture at the (-1/-2) level of Cu on a group-IV site, in several hosts"], "method": "Every value is calculated by DFT, and not measured, in our plane-wave PAW DFT code. Each is under its method's name: the screened hybrid HSE06; DD-r²SCAN, which is r²SCAN with a share of 1/ε∞ = 0.153 of unscreened exact exchange; the middle-range hybrid HISS; or plain r²SCAN, whose gap is too narrow. The cell has 216 sites, on r²SCAN's lattice, with a shifted 2×2×2 k-mesh and smooth cutoffs centred on 390 eV (HSE06 and HISS) and 450 eV (DD-r²SCAN and r²SCAN). Each charge's start came from a search of many sites, shapes and spins in r²SCAN and HSE06. HSE06 relaxed those starts. To find two states that a downhill path joins, one charge's structure is then given the other charge and relaxed. Each method relaxed both states at those spins, and followed each along the line through the minima, with closed shells kept unpolarised. Lower electronic states were searched for at both minima's structures, and not at the other points. The points take a looser SCF tolerance than the default, which moved a test's energy by under 0.2 meV. Where the carrier leaves its orbital on the defect, the difference of the two curves is extended as a straight line. Levels have Kumagai and Oba's correction (Phys. Rev. B 89, 195205), and count from that method's own band edges. The ions beyond the cell are added, as a second vibration that a point charge displaces, to the relaxation energies, Huang–Rhys factors, light, barriers and cross-sections. Cross-sections follow Alkauskas, Yan and Van de Walle (Phys. Rev. B 90, 075202), on each method's anharmonic curves. All take HSE06's electron–phonon coupling with the bands within 26 meV of the edge, uncorrected for the cell's charge, and a point charge's Sommerfeld factor at HSE06's harmonic mean mass. That analysis is by our own code. There is no spin–orbit coupling, dispersion term, vibrational entropy or narrowing of the gap by vibrations.", "lab_check": {"result": "This kind missed most of the marks that were set before it was compared with measurements. Only its levels passed. The figures are HSE06's, mostly for Si, Ge and GaN, and no gate oxide or silicon nitride was checked.", "levels": "Passed in HSE06 and DD-r²SCAN, and missed in the other two. 55 of 57 were found, and missed by 0.13 eV on average (10% of the gap), and by up to 0.67. DD-r²SCAN's missed by 0.13, HISS's by 0.18 and r²SCAN's by 0.28. Differences within a host missed by 0.14 eV, which is 90% of their mean size, though those over 0.2 eV had the right sign in 93% of pairs. The only three in oxides (Ga₂O₃ and ZnO) were all about 0.4 eV too shallow (34 to 71% of their depth). HSE06's gaps of GaN and AlN are 8% too narrow, and the other hybrids' 5 to 16% too wide. Oxides' gaps may be further off.", "relaxation_energies": "Missed. 20 were too large by 0.17 eV on average (53% of the measured mean), as an offset and not a factor, and the other hybrids' were larger still. In GaN about 0.07 eV of that comes from how the measured ones are defined. Changes within a host were good to 28%, and those over 0.1 eV had the right sign in 96% of pairs. Ten phonon energies were 37% too low, largely as they leave out the ions beyond the cell.", "light": "Missed. All 16 energies were too low, by 0.45 eV on average (17%; DD-r²SCAN's missed by 12% and HISS's by 11%) and by up to 1.3 in ZnO, though changes over 0.2 eV within a host all had the right sign. Ten widths in GaN were within 11% on average, but their order was unreliable.", "cross_sections": "Missed badly. 30 of 44 got a value. The 16 that release under three times their relaxation energy were off by a median factor of 10, and by up to 10⁵. The other 14 were off by a median factor of about 6,000, and by up to 10¹⁰ or more, nearly all too low, as were all 7 at attractive centres.", "barriers": "Missed. The cross-sections' own had a value for only 11, which missed by 0.02 eV on average, or as much as their size. Of the 16 classical barriers on the curves, 8 were under 0.1 eV, and the rest were 0.12 to 2.3 eV. So a high barrier or a small cross-section here doesn't show that the real capture is slow."}, "known_error": "A random sample, of 69 levels of 25 defects, was repeated in HSE06 in a cell about twice as large, at one k-point. In gaps over 2 eV the levels moved by 0.3% of the gap on average, the relaxation energies by 1.5% of their mean and the barriers by 5% of theirs. In narrower gaps those were 1.3%, 7% and 27%, the last mostly in a few cases. Cross-sections typically moved under twofold, but at worst by over 10⁵ (in Ge). By the later, fuller set of those repeats, about one in nine distances between the minima, and one in seven Huang–Rhys factors, moved by 10% or more. Searching 26 crossings in all coordinates changed their barriers by about 20% of their mean, and lowered 5 by over 0.1 eV. In a small cell, VASP's HSE06 repeated 172 sums of the two relaxation energies to 0.3% of their mean in the wider gaps, and to 0.5% in the narrower. In one more it ended in another electronic state, and was 55% higher. A barrier that rests on an extended curve is rough. Searching 47 defects again, with three times the random moves, found a state that was over 0.1 eV lower at 5 of their 154 stable charges (3%), all in oxides.", "definitions": "Q is the mass-weighted distance along the straight line from the higher charge's minimum (x = 0) to the lower's (x = 1). A charge's relaxation energy is its energy at the other's structure above its own minimum. Its phonon energy is from the cell's curvature along Q about that minimum, and its Huang–Rhys factor counts the phonons in its relaxation. A barrier on the curves is the least classical energy at which the two states meet, with the carrier at its band's edge. Tunnelling or a crossing off the line can make a real activation energy far lower, and a repulsive centre's field adds to it. Marcus's is (released − λ)²/4λ, for the mean relaxation energy λ, where the two are within twofold. A capture is inverted if it releases more than the final charge's relaxation energy. Light's energies are vertical ones, between the level and that band's edge. They're given where they lie in the gap and both charges keep the carrier on the defect, and don't show that it glows. A width is at half height, for a Gaussian. It takes one vibration along the line for all those in the cell, and so is narrower than they would give wherever soft and stiff ones both take part. A cross-section is for direct capture by many phonons alone, into one final structure, and is the coefficient over √(3kT/m), with the density-of-states mass. It leaves out capture through excited or hydrogen-like states, other vibrations, Auger capture and light, so a real one can be far larger. The carrier is taken to be in its band, though many oxides trap holes by themselves. A host's atom between the sites, with an empty site beside it, has sometimes just swung aside by about 1 Å, with its bonds whole. A small v is a vacancy.", "notes_with_values_in_HSE06_unless_they_name_another_method": ["Some of these results are doubtful; see the notes after them."], "band_gap_eV": {"HSE06": 2.23, "DD-r²SCAN": 2.6, "HISS": 2.75, "r²SCAN": 1.72}, "level_above_valence_band_eV": {"HSE06": 1.93, "DD-r²SCAN": 2.13, "HISS": 2.18, "r²SCAN": 1.68}, "distance_between_the_minima_u½Å": {"HSE06": 0.88, "DD-r²SCAN": 0.74, "HISS": 0.78, "r²SCAN": 0.75}, "longest_move_of_an_atom_Å": {"HSE06": 0.06, "DD-r²SCAN": 0.05, "HISS": 0.06, "r²SCAN": 0.06}, "part_of_each_relaxation_energy_from_ions_beyond_the_cell_eV": 0.08, "states": [{"charge": -1, "net_spin_μB": 2, "structure_in_HSE06": "One Cu lies on a 4-fold site of Si, with 4 C at 1.99 to 2.02 Å.", "relaxation_energy_eV": {"HSE06": 0.27, "DD-r²SCAN": 0.27, "HISS": 0.3, "r²SCAN": 0.24}, "phonon_energy_meV": {"HSE06": 47, "DD-r²SCAN": 54, "HISS": 55, "r²SCAN": 48}, "Huang_Rhys_factor": {"HSE06": 4.7, "DD-r²SCAN": 4.2, "HISS": 4.7, "r²SCAN": 4.0}}, {"charge": -2, "net_spin_μB": 1, "structure_in_HSE06": "One Cu lies on a 4-fold site of Si, with 4 C at 2.02 Å.", "relaxation_energy_eV": {"HSE06": 0.27, "DD-r²SCAN": 0.27, "HISS": 0.3, "r²SCAN": 0.24}, "phonon_energy_meV": {"HSE06": 48, "DD-r²SCAN": 55, "HISS": 56, "r²SCAN": 49}, "Huang_Rhys_factor": {"HSE06": 4.7, "DD-r²SCAN": 4.2, "HISS": 4.6, "r²SCAN": 3.9}}], "electron_capture": {"reaction": "Cu_Si(-1) + e⁻ → Cu_Si(-2)", "centre": "repulsive", "energy_released_eV": {"HSE06": 0.29, "DD-r²SCAN": 0.47, "HISS": 0.58, "r²SCAN": 0.04}, "barrier_rests_on_an_extended_curve_in": "HSE06, DD-r²SCAN and HISS", "barrier_on_the_curves_eV": {"HSE06": 0.0, "DD-r²SCAN": 0.04, "HISS": 0.06, "r²SCAN": 0.04}, "Marcus's_barrier_eV": {"HSE06": 0.0, "DD-r²SCAN": 0.04, "HISS": 0.06, "r²SCAN": 0.04}, "emitted_light_eV": {"DD-r²SCAN": 0.2, "HISS": 0.27}, "absorbed_light_that_frees_the_carrier_eV": {"HSE06": 0.56, "DD-r²SCAN": 0.74, "HISS": 0.88, "r²SCAN": 0.28}, "doubts_on_the_cross_section": "The coupling is that of one of several orbitals of nearly the same energy, so the carrier's own may differ.", "direct_multiphonon_cross_section_at_300_K_cm²": {"HSE06": 2.3e-16, "DD-r²SCAN": 9.3e-17, "HISS": 6.6e-17, "r²SCAN": 2.9e-17}, "its_range_among_the_hybrids_in_decades": 0.5, "in_HSE06": {"coupling_eV_per_u½Å": 0.074, "coupling_taken_at": "Cu_Si(-2)", "Sommerfeld_factor_at_300_K": 0.018, "coefficient_at_300_K_cm³_per_s": 4.8e-09, "cross_section_cm²": {"150 K": 7.5e-17, "450 K": 3.5e-16}, "its_activation_energy_near_300_K_eV": 0.03}}, "hole_capture": {"reaction": "Cu_Si(-2) + h⁺ → Cu_Si(-1)", "centre": "attractive", "energy_released_eV": {"HSE06": 1.93, "DD-r²SCAN": 2.13, "HISS": 2.18, "r²SCAN": 1.68}, "barrier_rests_on_an_extended_curve_in": "HSE06, DD-r²SCAN, HISS and r²SCAN", "barrier_on_the_curves_eV": {"HSE06": "over 2.5", "DD-r²SCAN": "over 2.5", "HISS": "over 2.5"}, "Marcus's_barrier_eV": {"HSE06": "over 2.5", "DD-r²SCAN": "over 2.5", "HISS": "over 2.5", "r²SCAN": 2.18}, "emitted_light_eV": {"HSE06": 1.67, "DD-r²SCAN": 1.86, "HISS": 1.88, "r²SCAN": 1.44}, "its_width_at_0_K_eV": {"HSE06": 0.31, "DD-r²SCAN": 0.33, "HISS": 0.35, "r²SCAN": 0.31}, "absorbed_light_that_frees_the_carrier_eV": {"HSE06": 2.21, "DD-r²SCAN": 2.4, "HISS": 2.48}, "doubts_on_the_cross_section": "In HSE06 the capture releases over three times its relaxation energy, where one vibration gives far too little, and other routes usually take over. An attractive centre often captures much faster through its hydrogen-like states.", "direct_multiphonon_cross_section_at_300_K_cm²": {"HSE06": "under 1e-24", "DD-r²SCAN": "under 1e-24", "HISS": "under 1e-24", "r²SCAN": 3.4e-23}, "in_HSE06": {"coupling_eV_per_u½Å": 0.017, "coupling_taken_at": "Cu_Si(-1)", "Sommerfeld_factor_at_300_K": 22.0}}, "agreement_between_methods": {"the_level_lies": {"in the gap's upper half": "HSE06, DD-r²SCAN, HISS and r²SCAN"}, "the_lower_barrier_on_the_curves_is": {"the electron's": "HSE06, DD-r²SCAN, HISS and r²SCAN"}, "the_electron's_capture_is": {"inverted": "HSE06, DD-r²SCAN and HISS", "not inverted": "r²SCAN"}, "the_hole's_capture_is": {"inverted": "HSE06, DD-r²SCAN, HISS and r²SCAN"}, "range_of_λ_among_the_hybrids_as_percent_of_its_mean": 11}, "atoms_in_HSE06": {"orbital_that_takes_the_carrier": "By Löwdin's projections at x = 0.5 and one k-point, which can make like atoms differ, it has 25% on Cu1 (mostly d), 24% on C3 (mostly p) and 23% on C4 (mostly p), and 3% on the half of the atoms that is furthest from the defect.", "bonds_and_near_distances_that_change_most_Å_from_-1_to_-2": ["Si3–C4 1.857 → 1.805", "Si2–C3 1.857 → 1.805", "C1–Cu1 1.990 → 2.025", "Si4–C3 1.857 → 1.829", "C4–Si5 1.857 → 1.829", "Si1–C2 1.857 → 1.829"], "columns": "atom | place at x = 0, in Å from the defect's middle | move to x = 1, in Å | moments at x = 0 and 1, in μB | Bader charges likewise", "nearest_atoms": ["Cu1 | 0.00 0.00 0.00 | 0.04 0.03 -0.03 | 0.62 0.49 | 0.64 0.63", "C1 | -1.14 -1.15 1.15 | 0.04 0.00 0.00 | 0.04 0.07 | -2.67 -2.63", "C2 | -1.09 1.20 -1.20 | -0.01 0.01 -0.01 | 0.24 0.07 | -2.45 -2.64", "C3 | 1.20 -1.10 -1.20 | -0.03 -0.05 -0.02 | 0.25 0.07 | -2.43 -2.64", "C4 | 1.20 1.20 1.10 | -0.03 0.02 0.05 | 0.26 0.07 | -2.43 -2.64", "Si1 | -2.13 2.20 -0.03 | 0.02 0.00 -0.02 | 0.03 0.01 | 2.85 2.86", "Si2 | 0.04 -2.14 -2.20 | 0.01 -0.01 -0.01 | 0.03 0.00 | 2.85 2.87", "Si3 | 0.04 2.20 2.14 | 0.01 0.01 0.01 | 0.03 0.00 | 2.85 2.87", "Si4 | 2.21 -2.14 -0.03 | -0.02 0.00 -0.02 | 0.03 0.01 | 2.85 2.86", "Si5 | 2.21 0.03 2.14 | -0.02 0.02 0.00 | 0.03 0.01 | 2.85 2.86"]}, "curves_in_HSE06": {"columns": "x | Q in u½Å | the cell's energy in eV above its own minimum, of Cu_Si(-1) | of Cu_Si(-2). Brackets mark a point that the curve leaves out, as one charge's electrons are changing their state there or before it, and a dash one that wasn't obtained.", "points": ["-3.60 | -3.17 | 2.591 | –", "-2.62 | -2.31 | 1.394 | –", "-1.71 | -1.51 | 0.598 | –", "-0.84 | -0.74 | 0.145 | (0.589)", "0.00 | 0.00 | 0.000 | 0.195", "0.25 | 0.22 | 0.012 | 0.111", "0.50 | 0.44 | 0.049 | 0.051", "0.75 | 0.66 | 0.108 | 0.013", "1.00 | 0.88 | 0.187 | 0.000", "1.83 | 1.61 | (0.518) | 0.155", "2.61 | 2.30 | – | 0.613", "3.40 | 3.00 | – | 1.409", "4.23 | 3.72 | – | 2.610"]}, "host_crystal": {"primitive_cell_Å": ["2.1783 -2.1783 0.0000", "-2.1783 0.0000 -2.1783", "2.1783 2.1783 0.0000"], "supercell_matrix": [[-3, 0, 3], [-3, 0, -3], [-3, -6, -3]], "nearest_image_Å": 13.1, "means_over_directions_in_r²SCAN": {"optical_permittivity": 6.55, "static_permittivity": 9.86, "mean_longitudinal_optical_phonon_meV": 121}, "masses_of_one_band_and_valley_in_HSE06": {"electron": {"density_of_states": 0.32, "harmonic_mean": 0.28}, "hole": {"density_of_states": 1.7, "harmonic_mean": 0.46}}}, "notes_on_the_results": {"notes_with_values_in_HSE06_unless_they_name_another_method": ["In the search for starts Cu_Si(-1) had another spin within 0.1 eV, so its spin is undecided."]}, "run_times": ["HSE06 relaxation and search for lower electronic states in our DFT code, 3 runs (216 atoms): 59 to 112 s each on one H100.", "HSE06 in our DFT code: both charges' relaxations, the points of both curves, and the searches for lower electronic states (216 atoms): 520 s on one H100.", "HSE06 relaxation of the perfect supercell, and band edges in the primitive cell, in our DFT code (216 atoms): 14 s on one H200.", "HSE06 electron–phonon couplings with the band edges in our DFT code (216 atoms): 278 s on one H100.", "DD-r²SCAN in our DFT code: both charges' relaxations, the points of both curves, and the searches for lower electronic states (216 atoms): 886 s on one H100.", "DD-r²SCAN relaxation of the perfect supercell, and band edges in the primitive cell, in our DFT code (216 atoms): 15 s on one H100.", "HISS in our DFT code: both charges' relaxations, the points of both curves, and the searches for lower electronic states (216 atoms): 710 s on one H100.", "HISS relaxation of the perfect supercell, and band edges in the primitive cell, in our DFT code (216 atoms): 27 s on one H200.", "r²SCAN in our DFT code: both charges' relaxations, the points of both curves, and the searches for lower electronic states (216 atoms): 2,499 s on 32 vCPUs (Intel Xeon 6975P-C).", "r²SCAN relaxation of the perfect supercell, and band edges in the primitive cell, in our DFT code (216 atoms): 50 s on 32 vCPUs (AMD EPYC 9755)."]}